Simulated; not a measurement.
{"formula": "FeInF6", "space_group": "R-3", "property": "phonon spectrum", "method": {"name": "harmonic phonons by finite displacements in r²SCAN+U", "program": "The DFT code for the forces and phonopy 4.13 for the interpolation, with our own scripts for the force constants and sums", "known_error": "In our tests of r²SCAN on magnetic insulators, mostly with a U, the highest optical frequency at Γ, without any longitudinal shift, was typically 1% from the measured one and at worst 35% (17 crystals), and the entropy, which lacks the spins' part, up to 22% too low (4)."}, "notes": ["The force constants are from frozen waves at 8 distinct wavevectors, on a superlattice that is at least 10 Å across.", "Its magnetic state has less symmetry than its space group, as has any distortion that comes with it, which can split modes, and where it makes two kinds of one named point, the softer is listed.", "The LO–TO splitting is from Born charges and ε∞ found by perturbation theory with PBEsol+U, on the crystal as relaxed in PBEsol+U, with a U of 3.5 eV on Fe, so the longitudinal modes and the highest frequency are less sure than the rest.", "The optical frequencies at Γ are without the shift of the longitudinal modes.", "The sums over the modes are given whether or not the crystal survives to each temperature, and leave out anharmonicity, thermal expansion and the spins' part.", "An instability between the calculated wavevectors could be missed, as could a weak one to a uniform strain.", "The Debye temperature is that of a Debye spectrum with the same mean frequency, and can lie far from the usual one, which rests on the sound waves.", "The dispersion's lines are in the reciprocal axes of the conventional cell, and run from Γ up to the wave that doubles the primitive cell. A point with * is interpolated, which is least sure for the lowest branches, and can make a real mode imaginary. At ζ = 0 the longitudinal modes have their shift for that direction. The moments make some equivalent directions unlike. Each line is only one of those, and its indices don't say which.", "Wavevectors q are in the reciprocal axes of the conventional cell.", "The remaining notes are on the crystal's structure and ground state.", "In our tests on five chlorides and bromides, the gap in r²SCAN with a U was up to 1.5 eV too narrow. We have tested no fluoride, whose gap may be several eV too narrow.", "r²SCAN+U can choose the wrong magnetic order, or give one to a crystal that really has none."], "values": {"has_imaginary_modes": false, "highest_frequency_cm-1": 631, "optical_frequencies_at_gamma_cm-1": [123, 123, 141, 141, 155, 183, 184, 207, 221, 255, 286, 286, 340, 340, 349, 417, 417, 503, 508, 508, 614], "highest_longitudinal_frequency_at_gamma_cm-1": 631, "frequencies_at_zone_boundary_cm-1": {"q = (0, 1/2, 1)": [55, 56, 81, 126, 136, 141, 146, 156, 183, 185, 208, 230, 232, 248, 293, 355, 364, 398, 418, 504, 505, 507, 550, 589], "q = (1/2, 0, 1/2)": [78, 94, 102, 116, 118, 141, 147, 168, 185, 198, 224, 233, 267, 281, 298, 315, 317, 351, 460, 462, 474, 476, 611, 616], "q = (0, 0, 3/2)": [93, 93, 110, 110, 120, 148, 165, 165, 187, 187, 222, 224, 282, 282, 296, 315, 315, 334, 462, 462, 476, 476, 616, 628]}, "dispersion_cm-1": {"(ζ, 0, 0)": {"ζ = 0": [0, 0, 0, 123, 123, 141, 151, 155, 184, 207, 211, 221, 255, 286, 286, 340, 349, 366, 417, 417, 503, 509, 614, 621], "ζ = 3/8*": [63, 76, 93, 118, 124, 141, 144, 166, 179, 195, 224, 235, 249, 277, 297, 317, 338, 363, 435, 459, 486, 497, 606, 612], "ζ = 3/4*": [59, 87, 104, 117, 136, 138, 149, 174, 175, 196, 210, 227, 263, 278, 291, 319, 335, 366, 444, 462, 475, 505, 606, 609], "ζ = 9/8*": [68, 77, 100, 120, 124, 147, 157, 158, 184, 192, 213, 233, 270, 280, 283, 323, 340, 346, 436, 459, 487, 497, 611, 620], "ζ = 3/2": [55, 56, 81, 126, 136, 141, 146, 156, 183, 185, 208, 230, 232, 248, 293, 355, 364, 398, 418, 504, 505, 507, 550, 589]}, "(ζ, ζ, 0)": {"ζ = 0": [0, 0, 0, 123, 123, 141, 151, 155, 184, 207, 211, 221, 255, 286, 286, 340, 349, 366, 417, 417, 503, 509, 614, 621], "ζ = 1/6*": [42, 69, 77, 116, 123, 142, 152, 164, 180, 190, 218, 240, 251, 284, 296, 319, 332, 370, 428, 445, 488, 506, 611, 613], "ζ = 1/4*": [60, 85, 100, 114, 128, 138, 146, 158, 185, 193, 225, 231, 251, 283, 289, 306, 343, 375, 441, 461, 476, 505, 601, 607], "ζ = 1/3*": [72, 83, 94, 116, 131, 141, 146, 154, 185, 200, 211, 226, 250, 267, 284, 320, 360, 382, 446, 461, 488, 505, 589, 597], "ζ = 1/2": [55, 56, 81, 126, 136, 141, 146, 156, 183, 185, 208, 230, 232, 248, 293, 355, 364, 398, 418, 504, 505, 507, 550, 589]}, "(0, 0, ζ)": {"ζ = 0": [0, 0, 0, 123, 123, 141, 141, 176, 183, 184, 221, 245, 255, 286, 286, 340, 340, 350, 417, 417, 509, 509, 614, 631], "ζ = 3/8*": [32, 32, 42, 123, 123, 142, 142, 173, 185, 185, 218, 247, 259, 285, 285, 336, 336, 348, 422, 422, 506, 506, 614, 631], "ζ = 3/4*": [60, 60, 79, 122, 122, 148, 148, 165, 189, 189, 215, 242, 273, 284, 284, 327, 327, 344, 435, 435, 498, 498, 615, 630], "ζ = 9/8*": [82, 82, 107, 116, 116, 155, 158, 158, 189, 189, 216, 233, 282, 282, 289, 319, 319, 338, 450, 450, 486, 486, 615, 629], "ζ = 3/2": [93, 93, 110, 110, 120, 148, 165, 165, 187, 187, 222, 224, 282, 282, 296, 315, 315, 334, 462, 462, 476, 476, 616, 628]}}, "density_of_states": {"bin_width_cm-1": 40, "percent_of_modes": [1, 6, 8, 16, 11, 9, 7, 7, 7, 4, 3, 6, 8, 0, 3, 5]}, "mean_frequency_cm-1": 279, "mean_frequency_by_element_cm-1": {"Fe": 283, "In": 181, "F": 295}, "debye_temperature_of_the_mean_frequency_K": 535, "widest_gap_cm-1": 41, "branch_groups": [{"branches": 18, "range_cm-1": [0, 398], "kinetic_energy_percent": {"F": 70, "In": 16, "Fe": 14}}, {"branches": 4, "range_cm-1": [417, 509], "kinetic_energy_percent": {"F": 88}}, {"branches": 2, "range_cm-1": [550, 631], "kinetic_energy_percent": {"F": 91}}], "zero_point_energy_meV_per_atom": 51.9, "vibrational_free_energy_meV_per_atom": {"50 K": 52, "100 K": 49, "200 K": 37, "298 K": 16, "600 K": -88, "1000 K": -283}, "vibrational_entropy_J_per_K_mol_atoms": {"50 K": 2.0, "100 K": 6.9, "200 K": 16.7, "298 K": 24.5, "600 K": 40.3, "1000 K": 52.7}, "isochoric_heat_capacity_J_per_K_mol_atoms": {"50 K": 4.2, "100 K": 10.5, "200 K": 17.7, "298 K": 20.9, "600 K": 23.8, "1000 K": 24.5}, "isochoric_specific_heat_at_298_K_J_per_g_K": 0.588, "mean_on_site_force_constant_N_per_m": {"Fe": 334, "In": 335, "F": 127}, "rms_displacement_along_one_axis_at_298_K_Å": {"Fe": 0.085, "In": 0.086, "F": 0.12}, "rms_displacement_along_one_axis_at_0_K_Å": {"Fe": 0.041, "In": 0.036, "F": 0.066}, "rms_displacement_by_axis_at_298_K_Å": {"Fe": {"c": 0.081, "perpendicular to c": 0.088}, "In": {"c": 0.082, "perpendicular to c": 0.089}, "F": {"c": 0.123, "perpendicular to c": 0.119}}}, "structure": {"cell": {"a": 5.188, "c": 14.01}, "sites": [["Fe", "3a", 0, 0, 0], ["In", "3b", 0, 0, 0.5], ["F", "18f", 0.0138, 0.3813, 0.747]], "relaxed_in": "r²SCAN+U (U = 2.5 eV on Fe)", "starting_structure": "a calculated one, made by putting other elements into a structure from the Materials Project or the Crystallography Open Database and relaxing it with the learned potential PET-OMat"}, "ground_state": {"method": "r²SCAN+U", "program": "dft", "energy_above_hull_meV_per_atom": 7, "magnetic_order": "antiferromagnetic"}, "notes_on_the_results": {"notes": ["The zone's boundary is listed only where a wave doubles the cell. The softest mode there has 49% of its kinetic energy on In, 29% on F and 22% on Fe.", "The forces are those of its calculated antiferromagnetic order at 0 K."]}, "run_times": {"this_property": ["r²SCAN+U single point, 124 runs (spin-polarised): from 7 s (16 atoms, 48 k-points) to 21 s (32 atoms, 24 k-points) on 16 vCPUs (AMD EPYC), summing to 26 min.", "PBEsol+U single point (16 atoms, 48 k-points, spin-polarised): 14 s on 4 vCPUs (AMD EPYC).", "PBEsol+U single point (16 atoms, 168 k-points, spin-polarised): 14 s on 16 vCPUs (AMD EPYC).", "PBEsol+U relaxation (16 atoms, 48 k-points, spin-polarised, 7 steps): 13 s on 16 vCPUs (AMD EPYC).", "PBEsol+U single point with band energies, 2 runs (16 atoms, 168 k-points, spin-polarised): 18 s (bands at 60 k-points) and 24 s (bands at 156 k-points) on 16 vCPUs (AMD EPYC).", "PBEsol+U DFPT permittivity and Born charges with their ground state (16 atoms, 48 k-points, further k-points of its own for the field's response, spin-polarised): 36 s on 16 vCPUs (AMD EPYC).", "phonopy, phonon spectrum and thermal properties from given force constants (8 atoms): 4 s on 4 vCPUs (Intel Xeon).", "phonopy, phonon density of states from given force constants (8 atoms): 2 s on 4 vCPUs (Intel Xeon).", "phonopy, phonon dispersion from given force constants (8 atoms): 1 s on 4 vCPUs (Intel Xeon).", "Together these used 7.4 vCPU-hours."]}}